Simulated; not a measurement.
{"formula": "Ba2InF7", "space_group": "P2_1/c", "property": "Bader charges", "method": {"name": "r²SCAN, with Bader's analysis of the density", "program": "our DFT code", "known_error": "In our tests on over 100 crystals, our DFT code's and VASP's mean charges of an element differed by 0.01 e in the median, and by about 0.3 e at most, in perchlorates, where our DFT code's match a calculation with all the electrons."}, "notes": ["A Bader charge is not an oxidation state: in a salt it's usually smaller, and in an alloy it also counts how the atoms share the space.", "Our own script averages the atoms' charges, and gives any maximum of the density on a bond between two like atoms of a non-metal or metalloid to those atoms.", "The remaining notes are on the crystal's structure and ground state.", "The gap of a halide in r²SCAN is typically 25 to 35% too narrow, by our tests."], "values": {"mean_charges_e": {"Ba": 1.74, "In": 2.19, "F": -0.81}, "mean_basin_volumes_Å3": {"Ba": 23.1, "In": 11.2, "F": 14.8}}, "structure": {"cell": {"a": 5.736, "b": 12.905, "c": 8.69, "beta": 90.37}, "sites": [["Ba", "4e", 0.239, 0.2188, 0.4478], ["Ba", "4e", 0.241, 0.5614, 0.322], ["In", "4e", 0.2777, 0.6245, 0.7838], ["F", "4e", 0.0228, 0.6055, 0.5981], ["F", "4e", 0.0241, 0.7511, 0.8025], ["F", "4e", 0.1973, 0.6329, 0.02], ["F", "4e", 0.2132, 0.0376, 0.2796], ["F", "4e", 0.3931, 0.0737, 0.6279], ["F", "4e", 0.4837, 0.7357, 0.2971], ["F", "4e", 0.4861, 0.6067, 0.5797]], "relaxed_in": "r²SCAN", "starting_structure": "a calculated one from the Open Quantum Materials Database"}, "ground_state": {"method": "r²SCAN", "program": "our DFT code", "energy_above_hull_meV_per_atom": 4, "magnetic_order": "none"}, "run_times": {"this_property": ["Our DFT code, r²SCAN single point with Bader charges (40 atoms, 60 k-points): 28 s on 16 vCPUs (AMD EPYC)."]}}